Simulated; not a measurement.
{"formula": "PdCu3Au2", "space_group": "Cmmm", "property": "relaxed structure and formation energy", "method": {"name": "r²SCAN", "program": "our DFT code", "known_error": "On alloys and other crystals with few anions or none in our tests, it missed measured formation enthalpies by 0.05 eV per atom and volumes by 1.5% on average. Its competing phases and elements may have used any of our builds. Put on one zero, their energies agreed within 0.13 meV per atom in nine of ten, but about one magnetic run in fifty ended in another state."}, "notes": ["A learned potential took the relaxation's first steps, and DFT finished it. No distortion of lower symmetry was looked for, except any that an order of spins or orbitals brings, so the crystal may be unstable against one.", "The values with spin–orbit coupling rest on a further run, with no atom moved. All the others leave it out. In our tests on six compounds, our DFT code and VASP differed by 0.01 eV per atom on average in the coupling's effect on the formation energy.", "The hull is built from a list of measured and predicted phases of these elements, in the same method. Most of those were relaxed by a learned potential and then loosely by DFT, which in a few left the potential's cell as it was.", "In our tests the cohesive energies of 22 transition metals missed by 0.4 eV per atom on average, and a compound carries its elements' errors in proportion.", "The states at the Fermi level are averaged over about 0.1 eV.", "A label such as Cu1 counts that element's sites, in the structure's order.", "The formation energy is relative to fcc Pd (ferromagnetic in r²SCAN, unlike the real metal; the moments lower that metal by about 10 meV per Pd atom), fcc Cu and fcc Au."], "structure": {"cell": {"a": 4.014, "b": 12.04, "c": 6.978}, "sites": [["Pd", "4i", 0, 0.1669, 0], ["Cu", "4k", 0, 0, 0.2452], ["Cu", "8n", 0, 0.3314, 0.243], ["Au", "2b", 0.5, 0, 0], ["Au", "2c", 0.5, 0, 0.5], ["Au", "4j", 0, 0.1665, 0.5]], "relaxed_in": "r²SCAN", "before_relaxation": {"source": "a calculated one from the Alexandria database", "space_group": "Cmmm", "cell": {"a": 4.057, "b": 12.03, "c": 7.191}, "sites": [["Pd", "4i", 0, 0.1668, 0], ["Cu", "4k", 0, 0, 0.2444], ["Cu", "8n", 0, 0.3312, 0.2428], ["Au", "2b", 0.5, 0, 0], ["Au", "2c", 0.5, 0, 0.5], ["Au", "4j", 0, 0.1663, 0.5]]}}, "values": {"formation_energy_eV_per_atom": -0.103, "energy_above_hull_meV_per_atom": 12, "cohesive_energy_eV_per_atom": 3.87, "band_gap_eV": 0.0, "states_at_fermi_level_per_eV_per_atom": 0.25, "unenhanced_sommerfeld_coefficient_mJ_per_K2_per_mol_of_atoms": 0.58, "density_g_per_cm3": 13.61, "volume_Å3_per_atom": 14.05, "magnetic_order": "none", "formation_energy_with_spin_orbit_eV_per_atom": -0.113, "band_gap_with_spin_orbit_eV": 0.0, "states_at_fermi_level_with_spin_orbit_per_eV_per_atom": 0.26, "dimensions_of_bonding": 3, "is_polar": false, "nearest_neighbours_Å": {"Pd–Cu": 2.61, "Cu–Au": 2.64}, "neighbours": {"Pd": "8 Cu (2 at 2.61, 4 at 2.63 and 2 at 2.64 Å), 2 Pd at 2.84 Å and 2 Au at 2.84 Å [cuboctahedron]", "Cu1": "6 Au (2 at 2.64 and 4 at 2.68 Å), 2 Pd at 2.64 Å and 4 Cu at 2.85 Å [cuboctahedron]", "Cu2": "3 Pd (1 at 2.61 and 2 at 2.63 Å), 5 Au at 2.64 to 2.71 Å and 4 Cu (2 at 2.81 and 2 at 2.85 Å) [cuboctahedron]", "Au1": "8 Cu at 2.64 Å and 4 Pd at 2.84 Å [cuboctahedron]", "Au2": "8 Cu (4 at 2.68 and 4 at 2.71 Å) and 4 Au at 2.84 Å [cuboctahedron]", "Au3": "8 Cu (4 at 2.68 and 4 at 2.69 Å) and 4 Au at 2.84 Å [cuboctahedron]"}, "lowest_mixture_of_other_formulas": [{"formula": "PdCu6Au5", "space_group": "Immm", "share_of_atoms": 0.5, "formation_energy_eV_per_atom": -0.088, "structure_is_from": "Alexandria"}, {"formula": "PdCu2Au", "space_group": "I4/mmm", "share_of_atoms": 0.5, "formation_energy_eV_per_atom": -0.14, "structure_is_from": "OQMD"}], "energy_above_that_mixture_meV_per_atom": 11}, "notes_on_the_results": {"notes": ["The crystal lies 12 meV per atom above another structure of this formula, one from our own calculations in space group P4/nmm. That structure has a formation energy of −0.115 eV per atom and 14.1 Å³ per atom, and is listed with 12 atoms in its primitive cell. On its own mesh of k-points, that structure's gap is zero in r²SCAN.", "The relaxed crystal is itself among the listed phases, one from Alexandria.", "No lower state came from starting with parallel or opposed spins."]}, "run_times": {"relaxation_and_ground_state": ["The learned potential PET-MAD, first guess at the structure, which DFT may not use (12 atoms): 12 s on 4 vCPUs (AMD EPYC).", "Our DFT code, r²SCAN single point, 10 runs (12 atoms): from 10 s (216 k-points, light settings) to 30 s (225 k-points, spin-polarised, light settings) on 4 vCPUs (AMD EPYC), summing to 3.0 min.", "Our DFT code, r²SCAN single point, 5 runs: from 11 s (12 atoms, 540 k-points) to 68 s (24 atoms, 108 k-points, spin-polarised, light settings) on 16 vCPUs, summing to 2.4 min.", "Our DFT code, r²SCAN relaxation, 2 runs (12 atoms): 12 s (240 k-points, 6 steps) and 15 s (540 k-points, 5 steps) on 16 vCPUs (AMD EPYC).", "Our DFT code, r²SCAN single point with band energies (12 atoms, 300 k-points, bands at 244 k-points): 16 s on 16 vCPUs (AMD EPYC).", "Our DFT code, r²SCAN single point with density of states (12 atoms, 144 k-points, 1,152-point k-mesh for the density of states): 13 s on 16 vCPUs (AMD EPYC).", "Our DFT code, r²SCAN+SOC single point with density of states (12 atoms, 144 k-points, 1,152-point k-mesh for the density of states): 36 s on 16 vCPUs (AMD EPYC).", "Together these used 75 vCPU-minutes."]}}